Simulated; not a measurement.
{"series": "Capture at the levels of Mg_Al in rhombohedral LaAlO₃", "what_changes": "the charge", "about": "These values are gathered from the members' own records, and the series may have further members that aren't given here. A pair of members is compared in the methods that have both. The methods disagree on it if two put it in opposite orders, each by more than any stated margin, and it's otherwise too close to tell if one is within that margin. Signs are counted likewise. A percentage is null where the mean size is within the margin. Agreement between methods doesn't show that they're right.", "quantities": [{"quantity": "the level above the valence band, in eV", "methods_and_checks": ["DFT, in supercells of 120 to 224 sites, with the screened hybrid HSE06, r²SCAN with 1/ε∞ of exact exchange (DD-r²SCAN), the middle-range hybrid HISS and plain r²SCAN. Each has its own band edges and its own curves, along the line between the two charges' minima. A small v is a vacancy. HSE06's levels passed their lab check, missing 55 measured ones, mostly in Si, Ge and GaN, by 0.13 eV on average (10% of the gap), while HISS's and r²SCAN's failed it. HSE06's differences within a host missed by 0.14 eV, nearly their own mean size, its only three in oxides were about 0.4 eV too shallow, and no gate oxide or silicon nitride was checked."], "members": [{"member": "(+2/+1)", "note": "Its own record has further notes.", "HSE06": 0.14, "DD-r²SCAN": 0.52, "HISS": 0.45}, {"member": "(+1/0)", "note": "Its own record has further notes.", "HSE06": 0.21, "DD-r²SCAN": 0.64, "HISS": 0.57}, {"member": "(0/-1)", "HSE06": 0.3, "DD-r²SCAN": 0.7, "HISS": 0.63}], "agreement": {"margin": 0.03, "all methods": {"on_each_member's_sign": {"agree": 3, "disagree": 0}, "on_each_pair's_order": {"agree": 3, "disagree": 0}}, "DD-r²SCAN against HSE06": {"on_each_member's_sign": {"agree": 3, "disagree": 0}, "on_each_pair's_order": {"agree": 3, "disagree": 0}, "mean_difference": 0.403, "mean_absolute_difference_as_percent_of_the_mean_size": 186.2, "mean_absolute_difference_in_changes_between_members_as_percent_of_their_mean_size": 31.3}, "HISS against HSE06": {"on_each_member's_sign": {"agree": 3, "disagree": 0}, "on_each_pair's_order": {"agree": 3, "disagree": 0}, "mean_difference": 0.333, "mean_absolute_difference_as_percent_of_the_mean_size": 153.8, "mean_absolute_difference_in_changes_between_members_as_percent_of_their_mean_size": 31.2}}}, {"quantity": "the mean of the two charges' relaxation energies, in eV", "methods_and_checks": ["DFT, in supercells of 120 to 224 sites, with the screened hybrid HSE06, r²SCAN with 1/ε∞ of exact exchange (DD-r²SCAN), the middle-range hybrid HISS and plain r²SCAN. Each has its own band edges and its own curves, along the line between the two charges' minima. A small v is a vacancy. These missed their lab check: 20 in HSE06, mostly in GaN, were too large by 0.17 eV on average (53% of their mean), as an offset and not a factor, though changes within a host were good to 28%."], "members": [{"member": "(+2/+1)", "note": "Its own record has further notes. HSE06's, DD-r²SCAN's and HISS's rest on an extended curve.", "HSE06": 1.1, "DD-r²SCAN": 1.16, "HISS": 1.35}, {"member": "(+1/0)", "note": "Its own record has further notes. HSE06's, DD-r²SCAN's and HISS's rest on an extended curve.", "HSE06": 1.08, "DD-r²SCAN": 1.15, "HISS": 1.34}, {"member": "(0/-1)", "note": "HSE06's, DD-r²SCAN's and HISS's rest on an extended curve.", "HSE06": 1.04, "DD-r²SCAN": 1.2, "HISS": 1.29}], "agreement": {"margin": 0.03, "all methods": {"on_each_member's_sign": {"agree": 3, "disagree": 0}, "on_each_pair's_order": {"agree": 0}}, "DD-r²SCAN against HSE06": {"on_each_member's_sign": {"agree": 3, "disagree": 0}, "on_each_pair's_order": {"agree": 0}, "mean_difference": 0.0967, "mean_absolute_difference_as_percent_of_the_mean_size": 9.0, "mean_absolute_difference_in_changes_between_members_as_percent_of_their_mean_size": 166.7}, "HISS against HSE06": {"on_each_member's_sign": {"agree": 3, "disagree": 0}, "on_each_pair's_order": {"disagree": 0}, "mean_difference": 0.253, "mean_absolute_difference_as_percent_of_the_mean_size": 23.6, "mean_absolute_difference_in_changes_between_members_as_percent_of_their_mean_size": 16.7}}}, {"quantity": "the classical barrier to capturing an electron, in eV, where the level is in the gap and the curves give one under 2.5", "methods_and_checks": ["DFT, in supercells of 120 to 224 sites, with the screened hybrid HSE06, r²SCAN with 1/ε∞ of exact exchange (DD-r²SCAN), the middle-range hybrid HISS and plain r²SCAN. Each has its own band edges and its own curves, along the line between the two charges' minima. A small v is a vacancy. These missed their lab check: half of 16 in HSE06 were 0.12 to 2.3 eV where the measured activation energy is under 0.09, so a high one doesn't show that the real capture is slow."], "members": [{"member": "(+2/+1)", "note": "Its own record has further notes. HSE06's is over 2.5. HISS's rests on an extended curve."}, {"member": "(+1/0)", "note": "Its own record has further notes. HSE06's is over 2.5. HISS's rests on an extended curve."}, {"member": "(0/-1)"}]}, {"quantity": "the classical barrier to capturing a hole, in eV, where the level is in the gap and the curves give one under 2.5", "methods_and_checks": ["DFT, in supercells of 120 to 224 sites, with the screened hybrid HSE06, r²SCAN with 1/ε∞ of exact exchange (DD-r²SCAN), the middle-range hybrid HISS and plain r²SCAN. Each has its own band edges and its own curves, along the line between the two charges' minima. A small v is a vacancy. These missed their lab check: half of 16 in HSE06 were 0.12 to 2.3 eV where the measured activation energy is under 0.09, so a high one doesn't show that the real capture is slow."], "members": [{"member": "(+2/+1)", "note": "Its own record has further notes. HSE06's and DD-r²SCAN's rest on an extended curve.", "DD-r²SCAN": 0.05}, {"member": "(+1/0)", "note": "Its own record has further notes. HSE06's, DD-r²SCAN's and HISS's rest on an extended curve.", "DD-r²SCAN": 0.02, "HISS": 0.08}, {"member": "(0/-1)", "note": "HSE06's, DD-r²SCAN's and HISS's rest on an extended curve.", "HSE06": 0.09, "DD-r²SCAN": 0.02, "HISS": 0.05}]}]}